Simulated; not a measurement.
{"formula": "Cu5GaSi", "space_group": "Cmcm", "property": "electric field gradients and quadrupole couplings", "method": {"name": "r²SCAN", "program": "dft", "known_error": "In our tests on 74 crystals, 83 quadrupole couplings of various elements lay typically 10% from the measured ones, and within 25% four times in five, though small ones can be far off."}, "notes": ["The gradients are for atoms at rest. Vzz is the tensor's principal value of largest size. A coupling is the size of eQVzz/h, for the isotope's tabulated quadrupole moment Q (Stone, IAEA, INDC(NDS)-0833, 2021). A site's number counts its element's sites in the structure's order."], "caution": "Some of these results are doubtful; see the notes after them.", "structure": {"cell": {"a": 6.681, "b": 5.331, "c": 9.832}, "sites": [["Cu", "4c", 0, 0.0691, 0.25], ["Cu", "16h", 0.2072, 0.3493, 0.1098], ["Ga", "4c", 0, 0.6293, 0.25], ["Si", "4a", 0, 0, 0]], "relaxed_in": "r²SCAN", "starting_structure": "a calculated one from the Alexandria database"}, "values": {"sites": {"Cu1": {"Vzz_1e21_V_per_m2": -1.22, "asymmetry": 0.17, "Vzz_axis": "along a", "isotope": "63Cu", "quadrupole_coupling_size_MHz": 6.51, "highest_NQR_line_MHz": 3.27}, "Cu2": {"Vzz_1e21_V_per_m2": 2.1, "asymmetry": 0.48, "Vzz_axis": "at 68° to its shortest bond (to Si)", "isotope": "63Cu", "quadrupole_coupling_size_MHz": 11.2, "highest_NQR_line_MHz": 5.8}, "Ga": {"Vzz_1e21_V_per_m2": 5.34, "asymmetry": 0.98, "isotope": "69Ga", "quadrupole_coupling_size_MHz": 22.1, "highest_NQR_line_MHz": 12.7}, "Si": {"Vzz_1e21_V_per_m2": -2.82, "asymmetry": 0.97}}}, "ground_state": {"method": "r²SCAN", "program": "dft", "energy_above_hull_meV_per_atom": 74, "magnetic_order": "none"}, "notes_on_the_results": {"notes": ["At Cu1, a coarser mesh of k-points changes the gradient by 7%.", "By Löwdin's projections, Cu1's d orbitals hold 9.74 electrons, and dxy + dx²−y² − (dxz + dyz)/2 − dz² is −0.07, with z along the axis of Vzz; Cu2's d orbitals hold 9.74 electrons, and dxy + dx²−y² − (dxz + dyz)/2 − dz² is −0.01, with z along the axis of Vzz. These counts move charge from anions to cations, so they compare only between sites with like neighbours, and to about 0.03 electron. A positive imbalance makes Vzz more positive, but uneven p orbitals, which aren't counted, often outweigh it.", "At Ga and Si, a coarser mesh of k-points may change the gradient by up to a quarter, or by 0.04 × 10²¹ V/m² where it is small.", "Where the asymmetry is near 1, Vzz's sign and axis say little."]}, "run_times": {"this_property": ["r²SCAN single point with electric field gradients, 2 runs (14 atoms): 20 s (576 k-points) and 31 s (1,080 k-points) on 16 vCPUs (Intel Xeon).", "r²SCAN single point (14 atoms, 576 k-points): 38 s on 16 vCPUs (Intel Xeon).", "Together these used 24 vCPU-minutes."]}}